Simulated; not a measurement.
{"formula": "BiOCl", "space_group": "P4/nmm", "property": "relaxed structure and ground state", "method": {"name": "vdW-DF2", "program": "VASP 6.6.1", "in_general": "The crystal is relaxed with density functional theory in VASP, a plane-wave PAW code, using vdW-DF2, a nonlocal van der Waals functional, with spin. DFT starts from a learned potential's guess (PET-MAD or PET-OMat) where that lies near the starting structure, and from the starting structure too where the guess goes far. A few collinear magnetic orders are tried wherever a moment survives, and the relaxation keeps the starting symmetry unless such an order lowers it. All this is at 0 K, for perfectly ordered crystals, without zero-point energy, spin–orbit coupling or a Hubbard U. VASP gives the energies, forces and stresses, and our own optimiser moves the atoms and the cell, with the stress corrected for the finite cutoff.", "caveats": ["Spin–orbit coupling, which is left out, may narrow this gap. In our tests on 266 insulators with bismuth, pooled over methods from PBE and r²SCAN to hybrids and G₀W₀, it took 0.45 eV off the gap in the median, and up to 1.7."]}, "structure": {"origin_choice": 2, "cell": {"a": 4.016, "c": 7.729}, "sites": [["Bi", "2c", 0.25, 0.25, 0.1674], ["O", "2a", 0.75, 0.25, 0], ["Cl", "2c", 0.25, 0.25, 0.6498]], "relaxed_in": "vdW-DF2", "starting_structure": "a measured one from the Crystallography Open Database", "before_relaxation": {"space_group": "P4/nmm", "origin_choice": 2, "cell": {"a": 3.886, "c": 7.349}, "sites": [["Bi", "2c", 0.25, 0.25, 0.171], ["O", "2a", 0.75, 0.25, 0], ["Cl", "2c", 0.25, 0.25, 0.6472]]}}, "values": {"volume_Å3_per_atom": 20.78, "density_g_per_cm3": 6.94, "formation_energy_eV_per_atom": -1.461, "band_gap_eV": 2.55, "least_direct_gap_eV": 2.76, "magnetic_order": "none"}, "measured": ["Measured at an unlisted temperature: a = 3.886 Å and c = 7.349 Å (Biswas et al., Crystal Growth & Design, 2013; COD 4509949). The relaxed volume is 12.3% larger. In the measured cell, the relaxed fractional coordinates put every atom within 0.03 Å of its measured place."], "notes_on_the_results": {"notes": ["Relaxed BiOCl: space group P4/nmm, 6 atoms in the primitive cell, 20.78 Å³ per atom, 6.94 g/cm³", "Neighbours: Bi has 4 O at 2.39 Å and 5 Cl (4 at 3.17 and 1 at 3.73 Å) [1 more Cl at 4.00 Å]. O has 4 Bi at 2.39 Å. Cl has 5 Bi (4 at 3.17 and 1 at 3.73 Å). The shortest Bi–Bi distance is 3.84 Å.", "The strongest bonds, judged by their lengths, form layers, and the shortest contact between those is Cl–Cl at 3.66 Å.", "Formation energy: −1.461 eV per atom, from rhombohedral Bi (space group R-3m), O₂ molecules and Cl₂ molecules.", "Magnetism: no moments survive from a start with parallel spins.", "Band gap (vdW-DF2): 2.55 eV, indirect, from a point near k = (0.44, 0, 0.5) to Z. The least direct gap is 2.76 eV, at Z. Spin–orbit coupling, which is left out, may narrow this gap. In our tests on 266 insulators with bismuth, pooled over methods from PBE and r²SCAN to hybrids and G₀W₀, it took 0.45 eV off the gap in the median, and up to 1.7. Here k is in the reciprocal axes of the conventional cell."]}, "run_times": {"this_calculation": ["VASP, vdW-DF2 single point (6 atoms, 75 k-points, spin-polarised, light settings): 45 s on 16 vCPUs (AMD EPYC).", "The learned potential PET-OMat, finite-difference Hessian to precondition DFT's relaxation, 2 runs (6 atoms): 9 to 10 s each on 4 vCPUs (Intel Xeon).", "VASP, vdW-DF2 relaxation, 2 runs (6 atoms): 96 s (75 k-points, 4 steps) and 2.1 min (192 k-points, 3 steps) on 16 vCPUs (AMD EPYC).", "VASP, vdW-DF2 single point with band energies (6 atoms, 64 k-points, bands at 75 k-points): 72 s on 16 vCPUs (AMD EPYC).", "Together these used 91 vCPU-minutes."]}}